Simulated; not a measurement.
{"formula": "GaAlAs2", "space_group": "P-4m2", "property": "a dopant's or impurity's charge states, levels and formation energy", "of": {"defect": "Cu on Ga's site"}, "series": ["Guests on Ga's site in GaAlAs2 (P-4m2)", "Cu on Ga's site in different crystals"], "results": {"r²SCAN": {"method": {"name": "r²SCAN supercell at one k-point, searched from several starting structures in PBEsol, corrected for its size, and set against HSE06's band edges, with the energies of the states that are stable or nearly so from a larger supercell of 96 atoms at four k-points", "program": "VASP 6.6.1 for the supercells and the alignment of the band edges, and our DFT code for the host's permittivities, gap in HSE06 and competing phases, with our own scripts for the search, the relaxations and the size correction", "known_error": "As it's run here, against 45 measured levels of 3d metals on a site (19 in Si or Ge), this method was 0.21 eV off on average, or 17% of the gap (101% at worst), and mostly too high, where guessing mid-gap is 24% off. Any that it didn't find in the gap (8) count as at its edge. That missed our pass mark, since it often mistook the change from one guest to another. As it's run here, 30 levels of 3d metals were 0.19 eV from measured ones on average, or 22% of their mean depth, and mostly too high. Any that it didn't find in the gap (1) count as at its edge. The tests of the method as it's run here weren't blind: the calculation, and our rules for which values count, were refined after results on those cases had been seen, though nothing was fitted to them. With earlier builds and no larger supercell, a blind test passed our mark on 28 levels of Ti to Cu, nearly all in tetrahedral semiconductors, whose depths were 0.18 eV from measured ones on average (21% of the mean depth), though both in gaps of over 3.5 eV were 0.8 eV too high. Formation energies were checked only for 8 interstitial 3d metals in Si, and were 0.43 eV (16%) from measured ones on average, and mostly too low.", "formation_energies": "They are VASP's, all raised by 0.01 eV, which is our DFT code's difference from it on single points at a charge of −2, each with its own elements. That is because VASP's PAW files here are lighter."}, "values": {"host_band_gap_in_HSE06_eV": 1.85, "stable_charges": [0, -1, -2], "transition_levels": [{"charges": "0/-1", "above_valence_band_eV": 0.26, "below_conduction_band_eV": 1.59}, {"charges": "-1/-2", "above_valence_band_eV": 0.89, "below_conduction_band_eV": 0.96}], "formation_energy_with_fermi_level_at_valence_band_top_eV": {"0": 1.65, "-1": 1.91, "-2": 2.8}, "formation_energy_with_fermi_level_in_mid_gap_eV": 0.95, "growth_for_these_energies": {"favours_the_defect": "most", "chemical_potentials_from_elements_at_0_K_eV": {"Cu": 0.0, "Ga": -0.9}, "in_equilibrium_with": ["elemental Cu", "solid CuAs₁₀ (structure by analogy)", "solid GaAs from the Materials Project"]}, "unpaired_electrons": {"0": null, "-1": 1, "-2": 0}, "capture_of_a_carrier": {"check_of_the_relaxation_energy": {"method": "r²SCAN in VASP, on its own structures, corrected for each cell's size", "in_the_first_supercell_at_one_k_point_eV": 0.12, "in_96_atoms_with_four_k_points_eV": 0.11}, "charge_before": -1, "captures": "electron", "zero_phonon_line_eV": 0.96, "relaxation_energy_eV": 0.12, "mean_phonon_energy_meV": null, "huang_rhys_factor": null, "classical_barrier_to_nonradiative_capture_eV": null, "emission_peak_if_radiative_eV": 0.84, "emission_width_at_300_K_eV": 0.19}}, "bader_charges": {"method": "Bader's partition of r²SCAN's density in our DFT code, on VASP's structures and spins, in units of e. They are usually much smaller than formal charges.", "by_the_cell's_charge": {"0": {"guest": 0.31, "atom_that_it_replaces": 0.78, "nearest_neighbours": [{"element": "As", "count": 4, "mean_charge": -1.36, "in_the_perfect_crystal": -1.45}]}, "−1": {"guest": 0.28, "atom_that_it_replaces": 0.78, "nearest_neighbours": [{"element": "As", "count": 4, "mean_charge": -1.44, "in_the_perfect_crystal": -1.45}]}, "−2": {"guest": 0.22, "atom_that_it_replaces": 0.78, "nearest_neighbours": [{"element": "As", "count": 4, "mean_charge": -1.51, "in_the_perfect_crystal": -1.45}]}}}, "second_code": {"method": "Our DFT code repeated the stable states in r²SCAN as single points on VASP's structures and spins, with its own PAW files and its own energies of the elements. It then searched each for a lower electronic state, with the spin free and the atoms held. The structures, the band edges, any change in a larger supercell and any hydrogen-like estimate are taken from the first calculation, so those aren't checked.", "levels_above_valence_band": {"(0/−1)": {"VASP_eV": 0.26, "dft_eV": 0.26, "difference_as_percent_of_the_gap": 0.0}, "(−1/−2)": {"VASP_eV": 0.89, "dft_eV": 0.89, "difference_as_percent_of_the_gap": 0.2}}, "formation_energy_from_the_elements_in_mid_gap": {"VASP_eV": 1.84, "dft_eV": 1.85, "difference_as_percent": 0.4}, "search_by_charge": {"0": "It found no state more than 0.05 eV lower.", "−1": "It found no state more than 0.05 eV lower.", "−2": "It found no state more than 0.05 eV lower."}}, "g0w0": {"method": "Our DFT code ran G₀W₀ from r²SCAN, without spin–orbit coupling, on the host's own cell, with a k-mesh of 4×4×3, and on the defect's closed shells, with the supercell's 48 sites and one k-point. A closed shell's quasiparticle gives the level with the atoms held, and our own code corrects that for the cell's size, taking its charge as a point. VASP's energy of the relaxation that follows is added where an electron leaves, and subtracted where one arrives. A level that takes several electrons at once is the mean of its steps. These levels weren't converged in the cell's size or checked against measurements, and a d or f level can depend strongly on the functional from which G₀W₀ starts.", "host's_gap_eV": 2.04, "levels": {"(−1/−2)": {"r²SCAN's_level_as_percent_of_HSE06's_gap": 48, "G₀W₀'s_level_above_its_valence_band_eV": 0.93, "as_percent_of_its_gap": 45, "steps": [{"from_charge": -2, "to_charge": -1, "G₀W₀'s_level_with_the_atoms_held_eV": 1.01, "r²SCAN's_relaxation_energy_eV": 0.08, "change_in_a_larger_supercell_eV": -0.17}]}}}}, "HSE06": {"method": {"name": "HSE06 supercell at one k-point, with the atoms relaxed from where r²SCAN left them after a search in PBEsol, and corrected for its size, with r²SCAN's changes of energy in a larger supercell of 96 atoms at four k-points", "program": "Our DFT code, after the semilocal runs in VASP 6.6.1, with our own scripts for the search, the relaxations and the size correction", "known_error": "As it's run here, against 45 measured levels of 3d metals on a site (19 in Si or Ge), this method was 0.18 eV off on average, or 16% of the gap (101% at worst), where guessing mid-gap is 24% off. Any that it didn't find in the gap (7) count as at its edge. That missed our pass mark, since it often mistook the change from one guest to another. As it's run here, 30 levels of 3d metals were 0.18 eV from measured ones on average, or 21% of their mean depth. Any that it didn't find in the gap (5) count as at its edge. The tests of the method as it's run here weren't blind: the calculation, and our rules for which values count, were refined after results on those cases had been seen, though nothing was fitted to them."}, "values": {"host_band_gap_eV": 1.85, "stable_charges": [0, -1, -2], "transition_levels": [{"charges": "0/-1", "above_valence_band_eV": 0.34, "below_conduction_band_eV": 1.51, "doubt": "Its hole may be widely spread, which in so small a cell makes it too deep"}, {"charges": "-1/-2", "above_valence_band_eV": 0.78, "below_conduction_band_eV": 1.07}], "capture_of_a_carrier": {"check_of_the_relaxation_energy": {"method": "r²SCAN in VASP, on its own structures, corrected for each cell's size", "in_the_first_supercell_at_one_k_point_eV": 0.12, "in_96_atoms_with_four_k_points_eV": 0.11}, "charge_before": -1, "captures": "electron", "zero_phonon_line_eV": 1.07, "relaxation_energy_eV": 0.13, "mean_phonon_energy_meV": 32, "huang_rhys_factor": 4.2, "classical_barrier_to_nonradiative_capture_eV": 1.63, "emission_peak_if_radiative_eV": 0.93, "emission_width_at_300_K_eV": 0.21}}}, "DD-RSH-CAM": {"method": {"name": "DD-RSH-CAM supercell at one k-point, with the atoms relaxed from where r²SCAN left them after a search in PBEsol, and corrected for its size, with r²SCAN's changes of energy in a larger supercell of 96 atoms at four k-points", "program": "Our DFT code, after the semilocal runs in VASP 6.6.1, with our own scripts for the search, the relaxations and the size correction", "known_error": "As it's run here, against 42 measured levels of 3d metals on a site (19 in Si or Ge), this method was 0.23 eV off on average, or 19% of the gap (89% at worst), where guessing mid-gap is 24% off. Any that it didn't find in the gap (7) count as at its edge. That missed our pass mark, since it often mistook the change from one guest to another. It gave no value for 3 more. As it's run here, 27 levels of 3d metals were 0.44 eV from measured ones on average, or 51% of their mean depth. We count that as a miss. Any that it didn't find in the gap (7) count as at its edge. It gave no value for 3 more, which may be the harder ones. The tests of the method as it's run here weren't blind: the calculation, and our rules for which values count, were refined after results on those cases had been seen, though nothing was fitted to them."}, "values": {"host_band_gap_eV": 2.01, "stable_charges": [0, -1, -2], "transition_levels": [{"charges": "0/-1", "above_valence_band_eV": 0.3, "below_conduction_band_eV": 1.71, "doubt": "Its hole may be widely spread, which in so small a cell makes it too deep"}, {"charges": "-1/-2", "above_valence_band_eV": 1.1, "below_conduction_band_eV": 0.91}]}}}, "formation_energy_from_the_elements_in_mid_gap": {"about": "The guest comes from its element at 0 K, and any atom that it replaces returns to its own, so no compound limits their chemical potentials. The Fermi level is in the middle of HSE06's gap, and each method has its own lowest charge there. The elements have r²SCAN's structures and magnetic orders in each method, but for weak moments and moves worth under 0.05 eV, and any change that r²SCAN found in a larger supercell is added in each. Unless it's noted otherwise, the r²SCAN and rev-vdW-DF2 values are VASP's, shifted by our DFT code's difference from it on single points in r²SCAN. The HSE06 value comes from the same code and supercells as its levels, with no dispersion forces. The rev-vdW-DF2 value comes from single points in VASP on r²SCAN's structures and spins, at each charge within 0.5 eV of the lowest in r²SCAN. HSE06's and rev-vdW-DF2's formation energies haven't been checked against measurements.", "r²SCAN": {"program": "VASP, shifted towards our DFT code", "charge": -2, "energy_eV": 1.85}, "HSE06": {"program": "our DFT code", "charge": -2, "energy_eV": 1.8, "by_charge_with_fermi_level_at_valence_band_top_eV": {"0": 2.53, "−1": 2.87, "−2": 3.64}}, "rev-vdW-DF2": {"program": "VASP, shifted towards our DFT code", "charge": -2, "energy_eV": 1.58}, "agreement": {"on_the_sign": "they agree", "spread_eV": 0.27, "spread_as_percent_of_the_mean_size": 15}}, "explaining_quantities": {"about": "These are for the first supercell, and the charges that came out stable, except those whose energy is only an estimate. Each functional relaxes from the last one's structure, and stops once it's predicted to gain under 8 meV more (16 in r²SCAN, after its first step), so distances may be a few hundredths of an Å off its own minimum, or still the last one's. One k-point can split bonds that should be equal, by as much as 6% for a soft centre in a narrow gap, and so a splitting of that size doesn't show a real distortion. A guest's move off its site may be false too. Orbitals are Kohn–Sham ones at the supercell's one k-point, which misses the band edges, and count from that functional's own valence-band top with no correction for the cell's charge, so they aren't transition levels. The nearest atoms needn't all be bonded.", "host_band_edges_on_r²SCAN's_structure_with_the_mean_potentials_aligned": {"r²SCAN": {"valence_band_top_eV": 0.0, "conduction_band_bottom_eV": 1.45}, "HSE06": {"valence_band_top_eV": -0.2, "conduction_band_bottom_eV": 1.65}}, "host_static_permittivity_in_r²SCAN_principal_values": [11.8, 11.8, 11.8], "r²SCAN": {"moments_and_shares": "within VASP's atomic spheres", "nearest_atoms_of_the_replaced_atom_Å": {"As": [2.46, 2.46, 2.46, 2.46]}, "by_charge": {"0": {"is_settled": false, "nearest_atoms_Å": {"As": [2.37, 2.37, 2.41, 2.41]}, "guest_off_its_site_Å": 0.03, "largest_move_of_a_host_atom_Å": 0.11, "the_cell's_moment_μB": 2, "moment_on_the_guest_μB": 0.32, "highest_filled_orbital": {"eV": 0.06, "percent_on_the_guest": 12}, "lowest_empty_orbital": {"eV": 0.15, "percent_on_the_guest": 31}}, "-1": {"nearest_atoms_Å": {"As": [2.38, 2.38, 2.4, 2.4]}, "guest_off_its_site_Å": 0.01, "largest_move_of_a_host_atom_Å": 0.09, "the_cell's_moment_μB": 1, "moment_on_the_guest_μB": 0.21, "highest_filled_orbital": {"eV": 0.18, "percent_on_the_guest": 18}, "lowest_empty_orbital": {"eV": 0.48, "percent_on_the_guest": 32}}, "-2": {"nearest_atoms_Å": {"As": [2.38, 2.38, 2.38, 2.38]}, "guest_off_its_site_Å": 0.01, "largest_move_of_a_host_atom_Å": 0.09, "the_cell's_moment_μB": 0, "highest_filled_orbital": {"eV": 0.53, "percent_on_the_guest": 40}, "lowest_empty_orbital": {"eV": 2.24, "percent_on_the_guest": 2}}}}, "HSE06": {"moments_and_shares": "Hirshfeld's and Voronoi's, in our DFT code", "nearest_atoms_of_the_replaced_atom_Å": {"As": [2.46, 2.46, 2.46, 2.46]}, "by_charge": {"0": {"nearest_atoms_Å": {"As": [2.38, 2.38, 2.43, 2.43]}, "guest_off_its_site_Å": 0.04, "largest_move_of_a_host_atom_Å": 0.11, "the_cell's_moment_μB": 2, "moment_on_the_guest_μB": 0.35, "highest_filled_orbital": {"eV": -0.03, "percent_on_the_guest": 5}, "lowest_empty_orbital": {"eV": 0.46, "percent_on_the_guest": 20}}, "-1": {"nearest_atoms_Å": {"As": [2.39, 2.39, 2.41, 2.41]}, "guest_off_its_site_Å": 0.02, "largest_move_of_a_host_atom_Å": 0.09, "the_cell's_moment_μB": 1, "moment_on_the_guest_μB": 0.24, "highest_filled_orbital": {"eV": 0.07, "percent_on_the_guest": 7}, "lowest_empty_orbital": {"eV": 0.8, "percent_on_the_guest": 23}}, "-2": {"nearest_atoms_Å": {"As": [2.39, 2.39, 2.39, 2.39]}, "guest_off_its_site_Å": 0.01, "largest_move_of_a_host_atom_Å": 0.08, "the_cell's_moment_μB": 0, "highest_filled_orbital": {"eV": 0.36, "percent_on_the_guest": 17}, "lowest_empty_orbital": {"eV": 2.6, "percent_on_the_guest": 1}}}}, "DD-RSH-CAM": {"moments_and_shares": "Hirshfeld's and Voronoi's, in our DFT code", "nearest_atoms_of_the_replaced_atom_Å": {"As": [2.46, 2.46, 2.47, 2.47]}, "by_charge": {"0": {"nearest_atoms_Å": {"As": [2.43, 2.44, 2.49, 2.49]}, "guest_off_its_site_Å": 0.05, "largest_move_of_a_host_atom_Å": 0.07, "the_cell's_moment_μB": 2, "moment_on_the_guest_μB": 0.88, "highest_filled_orbital": {"eV": -0.07, "percent_on_the_guest": 2}, "lowest_empty_orbital": {"eV": 0.46, "percent_on_the_guest": 4}}, "-1": {"nearest_atoms_Å": {"As": [2.44, 2.45, 2.48, 2.48]}, "guest_off_its_site_Å": 0.01, "largest_move_of_a_host_atom_Å": 0.06, "the_cell's_moment_μB": 1, "moment_on_the_guest_μB": 0.84, "highest_filled_orbital": {"eV": -0.03, "percent_on_the_guest": 3}, "lowest_empty_orbital": {"eV": 2.42, "percent_on_the_guest": 57}}, "-2": {"nearest_atoms_Å": {"As": [2.4, 2.4, 2.41, 2.41]}, "guest_off_its_site_Å": 0.01, "largest_move_of_a_host_atom_Å": 0.08, "the_cell's_moment_μB": 0, "highest_filled_orbital": {"eV": 0.3, "percent_on_the_guest": 11}, "lowest_empty_orbital": {"eV": 2.67, "percent_on_the_guest": 1}}}}}, "structure": {"host": {"relaxed_in": "r²SCAN", "relaxed_by": "our DFT code", "cell": {"a": 4.014, "c": 5.669}, "sites": [["Ga", "1a", 0, 0, 0], ["Al", "1c", 0.5, 0.5, 0.5], ["As", "2g", 0, 0.5, 0.2507]], "starting_structure": "an ordered model of a disordered alloy, made by putting other elements into a structure from the Materials Project or the Crystallography Open Database and relaxing it with the learned potential PET-OMat"}, "defect_in_r²SCAN": {"supercell_vectors_Å": [[-4.014, -8.028, -5.669], [4.014, -8.028, 5.669], [-8.028, 4.014, 5.669]], "the_16_nearest_atoms_from_the_guest_by_charge_Å": {"0, not settled": [["As", -1.98, 0.01, -1.29], ["As", 1.99, 0.0, -1.29], ["As", 0.0, 1.96, 1.4], ["As", 0.01, -1.97, 1.4], ["Al", 2.0, -1.97, -2.76], ["Al", 2.0, 1.99, -2.75], ["Al", -2.01, -1.96, -2.76], ["Al", -2.01, 1.99, -2.77], ["Al", -1.99, -1.99, 2.83], ["Al", -1.99, 2.0, 2.83], ["Al", 2.0, 2.0, 2.83], ["Al", 2.0, -2.0, 2.83], ["Ga", 0.01, -4.01, 0.02], ["Ga", -0.01, 4.01, 0.04], ["Ga", -4.04, 0.01, 0.01], ["Ga", 4.05, 0.0, 0.01]], "-1": [["As", 1.95, 0.01, -1.36], ["As", -1.95, 0.0, -1.36], ["As", 0.0, -1.92, 1.44], ["As", 0.0, 1.92, 1.44], ["Ga", 0.0, -3.94, 0.03], ["Ga", -0.02, 3.94, 0.02], ["Al", -2.02, -1.96, -2.81], ["Al", 2.02, 1.96, -2.81], ["Al", 2.02, -1.96, -2.81], ["Al", -2.03, 1.96, -2.81], ["Ga", 3.98, 0.01, -0.03], ["Ga", -3.98, 0.01, -0.03], ["Al", -1.99, -2.0, 2.84], ["Al", 1.98, -2.01, 2.84], ["Al", -1.99, 2.01, 2.84], ["Al", 1.99, 2.02, 2.84]], "-2": [["As", -1.94, -0.01, -1.38], ["As", 1.93, 0.0, -1.38], ["As", 0.0, 1.94, 1.38], ["As", 0.0, -1.94, 1.39], ["Ga", -0.01, -3.96, 0.06], ["Ga", 3.96, 0.01, -0.05], ["Ga", -0.02, 3.97, 0.06], ["Al", 2.01, 1.96, -2.8], ["Al", -2.03, 1.95, -2.8], ["Al", -2.03, -1.96, -2.8], ["Ga", -3.97, 0.0, -0.05], ["Al", 2.02, -1.96, -2.81], ["Al", -1.96, -2.02, 2.81], ["Al", -1.96, 2.03, 2.8], ["Al", 1.95, -2.03, 2.81], ["Al", 1.95, 2.04, 2.82]]}}}, "notes": {"on all the methods": ["Charges from +2 to −4 were calculated, in a supercell of 48 atoms whose images lie 10.6 Å apart. There, at one mean-value k-point, away from Γ, VASP relaxed 48 defect structures with PBEsol, and then, with r²SCAN, the best at each charge that the defect held. A relaxation stops, often at its first step in the second functional, once it is predicted to gain under 4 meV more in the first or 8 meV in the second (16 after its first step), and that gain is counted. One that runs out of steps may have up to 50 meV left. The size correction (after Kumagai and Oba) uses a static permittivity of 11.8. Of the structures in PBEsol, 24 began from random distortions, at charges of +1, 0, −1 and −2. Where PBEsol left other forms near the best there, the lowest few were relaxed in r²SCAN too. That stage found no clearly lower state that is counted.", "Only the nearest neighbours are listed, so longer bonds may be left out.", "Every value leaves out spin–orbit coupling, which in r²SCAN narrows the host's gap by 0.10 eV (7%).", "The host was relaxed with its symmetry kept. On a coarser k-mesh that both codes took, VASP's gap with the supercell's PAW files differs from our DFT code's in HSE06 by −0.003 eV (−0.2%), and in DD-RSH-CAM by −0.003 eV (−0.2%).", "DD-RSH-CAM's share of exact exchange comes from the electronic permittivity in r²SCAN, and wasn't made self-consistent. Fitted to the screening in the random-phase approximation on r²SCAN's bands, its inverse range is 1.20 Å⁻¹.", "The search can still miss a lower structure. In 91 settled defects of a random sample, twelve further random starting structures at each charge that they held lowered the least energy at some Fermi level by over 0.1 eV in 11, in r²SCAN's first supercell. The median of those falls was 0.4 eV (17% of the gap), and the largest 1.9 eV. Counting unstable charges too, 27 of 424 states fell by over 0.1 eV. This record's values include no such further random structures.", "To scale any error here, 0.1 eV is 5.4% of this crystal's gap in HSE06. The tests and other runs of ours that the methods' notes cite mostly used earlier builds of the programs."], "on r²SCAN": ["Aligned by the mean electrostatic potential, HSE06's valence-band top lies 0.20 eV below r²SCAN's, and its conduction-band bottom 0.19 eV above r²SCAN's, whose gap is 1.45 eV with the supercell's settings. Unless it is said below, a deep level stays put while those edges move, so its depth changes by that edge's shift.", "With r²SCAN, VASP also relaxed the states that are stable or nearly so in a larger supercell, of 96 atoms whose images lie 13.9 Å apart, and corrected them likewise. That changed their energies by +0.17 eV at +1, +0.09 eV at 0, +0.12 eV at −1 and −0.05 eV at −2. In that cell they and the perfect crystal were last relaxed with four k-points in place of one, which by itself changed their energies by up to 0.05 eV, except that a state with a trapped or a widely spread carrier kept one, and takes that change from a state without it. The results include those changes, while the structures and the relaxation that follows a capture are the first cell's. Any other charge takes the change of the nearest one that was repeated. Counting from the valence-band top, the first cell alone gave (0/−1) at 0.23 eV; (−1/−2) at 1.06 eV. A still larger cell might move (−1/−2) by up to as much again, either way.", "At a charge of 0 the hole has a wide orbital made of the band's own states, so that hole's energy is counted from the valence-band top, and moves with it from r²SCAN to HSE06.", "At a charge of −2, it has 4 As at 2.38 Å, where Ga had 4 As at 2.46 Å. At a charge of −1, with one unpaired electron and 59% of the atoms' spin on one Cu and two As, it has 4 As at 2.39 Å, where Ga had 4 As at 2.46 Å. At a charge of 0, with two unpaired electrons and 49% of the atoms' spin on one Cu and two As, it has 4 As at 2.37 to 2.41 Å, where Ga had 4 As at 2.46 Å.", "These energies put the crystal 4 meV per atom above its competing phases of other formulas, which is within the functional's error, so it is taken as level with them, which narrows the chemical potentials' range or fixes them.", "At a charge of −1 the defect can capture an electron from the conduction-band bottom, which frees 0.96 eV. The atoms then move, by 1.2 amu^½ Å in mass-weighted distance, and give 0.12 eV to phonons, so the emission peaks at 0.84 eV. Of that relaxation, 0.04 eV is the correction for the cell's size, mostly for the ions' polarisation beyond it. The motion and its forces are only those within the cell. They relax too little within the cell for the phonons' energy to be told from noise, but by a classical estimate the band is 0.19 eV wide at half its height at 300 K. As it came, that energy is 31 meV, for a Huang–Rhys factor of 3.8, which is only for information. The two states' parabolas cross 1.5 eV up, which is the classical barrier to capture without light. Any error in HSE06's gap passes into these energies. This isn't the light of a transition within Cu's own d or f shells, which wasn't calculated. With so little relaxation the barrier can't be told from noise either. In our tests of an earlier version of this method in GaN, emission peaks were 0.15 to 0.9 eV too low, or 4 to 26% of its gap.", "Where Cu has a partly filled d or f shell, its levels are less sure, since r²SCAN misplaces such a shell. The spin isn't settled, since in the first supercell, with no unpaired electrons the charge of 0 lies only about 0.11 eV higher than with two.", "These numbers aren't settled, and are only for information. With the Fermi level at the valence-band top, the formation energy came out at 2.40 eV at a charge of +2.", "With the Fermi level at the valence-band top, the formation energy is 1.74 eV at a charge of +1. By these runs that charge is never stable, and in a larger cell the defect may not keep it.", "With the Fermi level less than 0.45 eV below the conduction-band bottom its energy is below zero, so it would form until it had pushed the Fermi level back.", "The chemical potentials rest on energies at 0 K in r²SCAN, by our DFT code, of the elements, the host and any competing phases, each relaxed within its symmetry and searched for lower magnetic states in small cells. Those phases were picked from lists of known and predicted crystals by earlier calculations and learned potentials' estimates, so one may have been missed. Unmeasured cells that seem to be only the host with a little of the guest weren't counted.", "The potentials depend on a compound of which our lists have no measured structure. If it isn't really so stable, the defect would usually cost less."], "on HSE06": ["Our DFT code then relaxed the perfect cell and eight of the defect's structures in HSE06, on the same lattice. The perfect cell's atoms hardly moved. The valence-band top and the gap of 1.85 eV are HSE06's by our DFT code for the crystal's own cell, whose atoms were relaxed likewise, but on a k-mesh and with its symmetry kept. That hardly changed the gap.", "A carrier that is widely spread in r²SCAN isn't shown to be localised in the hybrid. In so small a cell such a hole's exchange with itself and the size correction tend to make its level too deep, and it may really be shallow.", "At each structure's end our DFT code searched for a lower electronic state, with the net spin free. The atoms were held in that search, so it can miss a state that is lower only once they have moved. For the states that count it found none more than 0.03 eV lower.", "With r²SCAN, VASP also relaxed the states that are stable or nearly so in a larger supercell, of 96 atoms whose images lie 13.9 Å apart, and corrected them likewise. That changed their energies by +0.17 eV at +1, +0.09 eV at 0, +0.12 eV at −1 and −0.05 eV at −2. In that cell they and the perfect crystal were last relaxed with four k-points in place of one, which by itself changed their energies by up to 0.05 eV, except that a state with a trapped or a widely spread carrier kept one, and takes that change from a state without it. HSE06 wasn't run in that cell, and its energies at those charges are given the same changes. A still larger cell might move a level by up to as much again, either way. Any other charge takes the change of the nearest one that was repeated.", "As the Fermi level rises through the gap, the defect's charge goes from 0 to −1, then −2. (0/−1) lies 0.34 eV above the valence-band top and 1.51 eV below the conduction-band bottom. (−1/−2) lies 0.78 eV above the valence-band top and 1.07 eV below the conduction-band bottom. No positive state was found to be stable in the gap (though the crossing (+1/0) lies only 0.06 eV inside the valence band).", "Counting from the valence-band top, the study from r²SCAN's energies, in the same gap, has (0/−1) at 0.26 eV; (−1/−2) at 0.89 eV.", "At a charge of −2, it has 4 As at 2.39 Å, where Ga had 4 As at 2.46 Å. At a charge of −1, with one unpaired electron and 57% of the atoms' spin on one Cu and two As, it has 4 As at 2.40 Å, where Ga had 4 As at 2.46 Å. At a charge of 0, with two unpaired electrons and 52% of the atoms' spin on one Cu and three As, it has 4 As at 2.38 to 2.43 Å, where Ga had 4 As at 2.46 Å.", "The defect's own relaxation in HSE06 gained 0.01 eV at +2, 0.01 eV at +1, 0.01 eV at 0, 0.01 eV at −1 and 0.01 eV at −2.", "At a charge of −1 the defect can capture an electron from the conduction-band bottom, which frees 1.07 eV. The atoms then move, by 1.4 amu^½ Å in mass-weighted distance, and give 0.13 eV to phonons, so the emission peaks at 0.93 eV. Of that relaxation, 0.05 eV is the correction for the cell's size, mostly for the ions' polarisation beyond it. The motion and its forces are only those within the cell. By the forces that set off that motion, the phonons' mean energy is 32 meV, and so the Huang–Rhys factor is 4.2. That makes the band 0.15 eV wide at half its height in the cold, and 0.21 eV at 300 K. The two states' parabolas cross 1.6 eV up, which is the classical barrier to capture without light. Any error in HSE06's gap passes into these energies. Stiff modes rule the phonons' mean energy, so the Huang–Rhys factor is a lower bound. This isn't the light of a transition within Cu's own d or f shells, which wasn't calculated. This hybrid's light, as it's calculated here, wasn't checked against measurement.", "Where Cu has a partly filled d or f shell, its levels are less sure, since its starting structures and spins come from semilocal functionals, and a hybrid too can misplace such a shell.", "These further numbers aren't settled. Another state at a charge of 0 isn't counted, since a carrier has a wide orbital, which in so small a cell gains too much by exchange with itself. If it is counted, then by HSE06's own states, at +2, +1, 0, −1 and −2, (0/−1) lies 0.39 eV above the valence-band top. The energy of so spread a hole depends on the cell. At its one k-point, the perfect crystal's highest filled level lies 0.17 eV below the valence-band top, and the hole gains up to 0.12 eV by exchange with itself."], "on DD-RSH-CAM": ["Our DFT code then relaxed the perfect cell and eight of the defect's structures in DD-RSH-CAM, on the same lattice. The perfect cell's atoms moved by up to 0.01 Å, which gained 0.01 eV, and the defect's structures were given the same moves beforehand. The valence-band top and the gap of 2.01 eV are DD-RSH-CAM's by our DFT code for the crystal's own cell, whose atoms were relaxed likewise, but on a k-mesh and with its symmetry kept. That narrowed the gap by 0.01 eV. DD-RSH-CAM's share of exact exchange falls from 100% at short range to 10% at long range, which is the inverse of the crystal's electronic permittivity, and is half way between at 0.4 Å.", "A carrier is widely spread in the hybrid. In so small a cell such a hole's exchange with itself and the size correction tend to make its level too deep, and it may really be shallow.", "At each structure's end our DFT code searched for a lower electronic state, with the net spin free. The atoms were held in that search, so it can miss a state that is lower only once they have moved. For the states that count it found none more than 0.03 eV lower.", "With r²SCAN, VASP also relaxed the states that are stable or nearly so in a larger supercell, of 96 atoms whose images lie 13.9 Å apart, and corrected them likewise. That changed their energies by +0.17 eV at +1, +0.09 eV at 0, +0.12 eV at −1 and −0.05 eV at −2. In that cell they and the perfect crystal were last relaxed with four k-points in place of one, which by itself changed their energies by up to 0.05 eV, except that a state with a trapped or a widely spread carrier kept one, and takes that change from a state without it. DD-RSH-CAM wasn't run in that cell, and its energies at those charges are given the same changes. A still larger cell might move a level by up to as much again, either way. Any other charge takes the change of the nearest one that was repeated.", "As the Fermi level rises through the gap, the defect's charge goes from 0 to −1, then −2. (0/−1) lies 0.30 eV above the valence-band top and 1.71 eV below the conduction-band bottom. (−1/−2) lies 1.10 eV above the valence-band top and 0.91 eV below the conduction-band bottom. No positive state was found to be stable in the gap (though the crossing (+1/0) lies only 0.21 eV inside the valence band).", "Counting from the valence-band top, the study from r²SCAN's energies, in HSE06's gap of 1.8 eV, has (0/−1) at 0.26 eV; (−1/−2) at 0.89 eV. That puts (0/−1) 1.59 eV and (−1/−2) 0.96 eV below HSE06's conduction-band bottom.", "At a charge of −2, it has 4 As at 2.41 Å, where Ga had 4 As at 2.46 Å. At a charge of −1, with one unpaired electron and 84% of the atoms' spin on one Cu, it has 4 As at 2.44 to 2.48 Å, where Ga had 4 As at 2.46 Å. At a charge of 0, with two unpaired electrons and 44% of the atoms' spin on one Cu, it has 4 As at 2.43 to 2.49 Å, where Ga had 4 As at 2.46 Å.", "The defect's own relaxation in DD-RSH-CAM gained 0.02 eV at +2, 0.02 eV at +1, 0.08 eV at 0, 0.09 eV at −1 and 0.02 eV at −2. At a charge of 0 a carrier has a wide orbital, which in so small a cell gains up to 0.19 eV too much by exchange with itself, so it may be bound that much less.", "At a charge of −2 the defect can capture a hole from the valence-band top, which frees 1.10 eV. The atoms then move, by 1.6 amu^½ Å in mass-weighted distance, and give 0.16 eV to phonons, so the emission peaks at 0.95 eV. Of that relaxation, 0.04 eV is the correction for the cell's size, mostly for the ions' polarisation beyond it. The motion and its forces are only those within the cell. By the forces that set off that motion, the phonons' mean energy is 28 meV, and so the Huang–Rhys factor is 5.4. That makes the band 0.16 eV wide at half its height in the cold, and 0.22 eV at 300 K. The two states' parabolas cross 1.4 eV up, which is the classical barrier to capture without light. Any error in DD-RSH-CAM's gap passes into these energies. Stiff modes rule the phonons' mean energy, so the Huang–Rhys factor is a lower bound. This isn't the light of a transition within Cu's own d or f shells, which wasn't calculated. This hybrid's light, as it's calculated here, wasn't checked against measurement.", "Where Cu has a partly filled d or f shell, its levels are less sure, since its starting structures and spins come from semilocal functionals, and a hybrid too can misplace such a shell."]}, "run_times": ["HSE06 single point, with a search for lower states, in our DFT code, 2 runs (48 atoms): 86 to 235 s each on 8 vCPUs (AMD EPYC, Intel Xeon).", "HSE06 relaxation, with a search for lower states, in our DFT code, 9 runs (48 atoms): 103 to 1,061 s each on 8 vCPUs (AMD EPYC).", "HSE06 band edges of the host in our DFT code, 2 runs (4 atoms): 6 to 10 s each on 16 vCPUs (AMD EPYC, Intel Xeon).", "HSE06 relaxation of the host's own cell in our DFT code (4 atoms): 9 s on 8 vCPUs (AMD EPYC).", "DD-RSH-CAM single point, with a search for lower states, in our DFT code, 2 runs (48 atoms): 261 to 942 s each on 8 vCPUs (AMD EPYC).", "DD-RSH-CAM relaxation, with a search for lower states, in our DFT code, 9 runs (48 atoms): 252 to 5,531 s each on 8 vCPUs (AMD EPYC, Intel Xeon).", "DD-RSH-CAM band edges of the host in our DFT code, 2 runs (4 atoms): 14 to 33 s each on 16 vCPUs (AMD EPYC, Intel Xeon).", "DD-RSH-CAM relaxation of the host's own cell in our DFT code (4 atoms): 11 s on 8 vCPUs (AMD EPYC).", "HSE06 single point of a reference in our DFT code, 2 runs (1 to 4 atoms): 14 to 24 s each on 8 vCPUs (AMD EPYC).", "r²SCAN single point, with a search for lower states, in our DFT code, 4 runs (48 atoms): 34 to 226 s each on 8 vCPUs (AMD EPYC, Intel Xeon).", "r²SCAN single point of a reference in our DFT code, 2 runs (1 to 4 atoms): 4 s each on 8 vCPUs (AMD EPYC).", "G₀W₀ of the host in our DFT code (4 atoms): 11 s on 16 vCPUs (AMD EPYC).", "G₀W₀ of a doped supercell in our DFT code (48 atoms): 237 s on 16 vCPUs (Intel Xeon)."]}